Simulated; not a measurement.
{"series": "Pd adatoms on θ-TaN(0001), with different endings", "what_changes": "the surface's ending", "about": "These values are gathered from the members' own records, and the series may have further members that aren't given here. A pair of members is compared in the methods that have both. The methods disagree on it if two put it in opposite orders, each by more than any stated margin, and it's otherwise too close to tell if one is within that margin. Signs are counted likewise. A percentage is null where the mean size is within the margin. Agreement between methods doesn't show that they're right.", "quantities": [{"quantity": "barrier for hopping, in the easiest direction, in eV", "methods_and_checks": ["Plane-wave PAW in the DFT code. Sites and paths were searched on a learned potential that was corrected to each member's first method, and were converged in every semilocal one, while any hybrid's values are single points. A barrier for hopping is the highest saddle on the lowest route that was found from the adatom's lowest site to a copy of it, less that site's energy. On flat faces, mostly of metals, r²SCAN+rVV10's barriers have a median error of 26% against 87 measurements, which misses our mark of 20%. Only 9 of them weren't on metals."], "members": [{"member": "bare θ-TaN(0001), ending in Ta", "note": "Its own record lists a doubt.", "rev-vdW-DF2": 0.4, "r²SCAN+rVV10": 0.395, "RPBE": 0.346}, {"member": "θ-TaN(0001), with a full layer of NH in the places of the next N", "note": "Its own record lists a doubt, and the adatom is only metastable on the surface. The search's lowest site opens no bond of the surface's caps. A separate start, with the atom inside one of the surface's bonds to H, ended with one N–H bond open, 0.35 eV lower in rev-vdW-DF2. So any barriers are those of a metastable adatom, and the barrier to that reaction wasn't calculated. Any adsorption energy in this series is that of the opened structure.", "rev-vdW-DF2": 0.093, "r²SCAN+rVV10": 0.162, "RPBE": 0.034}], "agreement": {"margin": 0.02, "all methods": {"on_each_member's_sign": {"agree": 2, "disagree": 0}, "on_each_pair's_order": {"agree": 1, "disagree": 0}}, "r²SCAN+rVV10 against rev-vdW-DF2": {"on_each_member's_sign": {"agree": 2, "disagree": 0}, "on_each_pair's_order": {"agree": 1, "disagree": 0}, "mean_difference": 0.032, "mean_absolute_difference_as_percent_of_the_mean_size": 15.0, "mean_absolute_difference_in_changes_between_members_as_percent_of_their_mean_size": 24.1}, "RPBE against rev-vdW-DF2": {"on_each_member's_sign": {"agree": 2, "disagree": 0}, "on_each_pair's_order": {"agree": 1, "disagree": 0}, "mean_difference": -0.0565, "mean_absolute_difference_as_percent_of_the_mean_size": 22.9, "mean_absolute_difference_in_changes_between_members_as_percent_of_their_mean_size": 1.6}}}, {"quantity": "adsorption energy, in eV", "methods_and_checks": ["Plane-wave PAW in the DFT code. Sites and paths were searched on a learned potential that was corrected to each member's first method, and were converged in every semilocal one, while any hybrid's values are single points. An adsorption energy is from the clean slab and the free atom, and is negative where the atom binds. Against 26 measured adsorption energies of metal atoms, nearly all on metals, r²SCAN+rVV10's median error is 26% (0.53 eV; always guessing the measured median gives 15%), and it binds too strongly in 21. That misses our mark of 10%."], "members": [{"member": "bare θ-TaN(0001), ending in Ta", "note": "Its own record lists a doubt.", "rev-vdW-DF2": -5.08, "r²SCAN+rVV10": -5.385, "RPBE": -4.337}, {"member": "θ-TaN(0001), with a full layer of NH in the places of the next N", "note": "Its own record lists a doubt, and the adatom is only metastable on the surface. The search's lowest site opens no bond of the surface's caps. A separate start, with the atom inside one of the surface's bonds to H, ended with one N–H bond open, 0.35 eV lower in rev-vdW-DF2. So any barriers are those of a metastable adatom, and the barrier to that reaction wasn't calculated. Any adsorption energy in this series is that of the opened structure.", "rev-vdW-DF2": -1.432, "r²SCAN+rVV10": -1.653, "RPBE": -0.683}], "agreement": {"margin": 0.02, "all methods": {"on_each_member's_sign": {"agree": 2, "disagree": 0}, "on_each_pair's_order": {"agree": 1, "disagree": 0}}, "r²SCAN+rVV10 against rev-vdW-DF2": {"on_each_member's_sign": {"agree": 2, "disagree": 0}, "on_each_pair's_order": {"agree": 1, "disagree": 0}, "mean_difference": -0.263, "mean_absolute_difference_as_percent_of_the_mean_size": 8.1, "mean_absolute_difference_in_changes_between_members_as_percent_of_their_mean_size": 2.3}, "RPBE against rev-vdW-DF2": {"on_each_member's_sign": {"agree": 2, "disagree": 0}, "on_each_pair's_order": {"agree": 1, "disagree": 0}, "mean_difference": 0.746, "mean_absolute_difference_as_percent_of_the_mean_size": 22.9, "mean_absolute_difference_in_changes_between_members_as_percent_of_their_mean_size": 0.2}}}]}